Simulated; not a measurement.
{"formula": "NaMo3O8", "space_group": "C2/m", "property": "effective masses", "method": {"name": "r²SCAN+U without spin–orbit coupling or phonons, as the bare bands' conductivity masses, averaged over each edge's carriers at 300 K", "program": "The DFT code and BoltzTraP2 26.3.1"}, "notes": ["A carrier's mass is the harmonic mean over directions.", "The distance to the next band is the least at one k-point, among the states within 0.1 eV of the edge.", "The masses are averaged over magnetic domains.", "The moments are held in their order, which a real crystal may have lost at 300 K. Another order, even of nearly the same energy, can halve or double a heavy mass.", "Values are capped at 50 mₑ. A heavier mass is only rough, and the interpolation's noise can make it far too light.", "These masses can depend strongly on the U, and with the same U two codes differed by a quarter in one of our tests. Real carriers in such a crystal may hop as small polarons, which are left out.", "The remaining notes are on the crystal's structure and ground state.", "The gap in r²SCAN+U may be too narrow, but a U on Mo or W can also open a gap in a crystal that is really a metal.", "r²SCAN+U can choose the wrong magnetic order, or give one to a crystal that really has none."], "caution": "Some of these results are doubtful; see the notes after them.", "values": {"electron_mass_mₑ": 2.1, "electron_masses_by_direction_mₑ": {"along b": 1.1, "at 3° from the normal to the bc plane": 2.2, "at 3° from c": 10}, "electron_density_of_states_mass_mₑ": 2.5, "effective_density_of_conduction_states_at_300_K_per_cm3": 1e+20, "distance_to_the_next_conduction_band_of_its_spin_eV": 0.25, "hole_mass_mₑ": 5.4, "hole_masses_by_direction_mₑ": {"along a": 2.6, "along b": 6.0, "normal to the ab plane": "over 50"}, "hole_density_of_states_mass_mₑ": 8.8, "effective_density_of_valence_states_at_300_K_per_cm3": 6.6e+20, "distance_to_the_next_valence_band_of_its_spin_eV": 0.12}, "structure": {"cell": {"a": 9.092, "b": 5.892, "c": 6.847, "beta": 91.84}, "sites": [["Na", "2a", 0, 0, 0], ["Mo", "2c", 0, 0, 0.5], ["Mo", "4i", 0.3539, 0, 0.2595], ["O", "4i", 0.2237, 0, 0.4453], ["O", "4i", 0.2646, 0, 0.0354], ["O", "8j", 0.0328, 0.2491, 0.719]], "relaxed_in": "r²SCAN+U (U = 2.7 eV on Mo)", "starting_structure": "a calculated one from the Alexandria database"}, "ground_state": {"method": "r²SCAN+U", "program": "dft", "energy_above_hull_meV_per_atom": 19, "magnetic_order": "antiferromagnetic"}, "notes_on_the_results": {"notes": ["Holes: 2.62 mₑ along a, 5.99 along b and 160 normal to the ab plane, with a harmonic mean of 5.41. Their density-of-states mass, with all bands and valleys, is 8.84 mₑ. At the edge's own wavevector, the next band of its spin lies 0.25 eV lower. Among the states within 0.1 eV of the edge, that vertical distance falls to about 0.12 eV.", "The magnetic cell is twice as large as the crystal's primitive cell. That folds the bands, so the next band can be the same one, brought from another wavevector."], "on_the_method": {"known_error": "We have no test on magnets or on bands as narrow as its holes', whose masses depend strongly on the functional and the U, and whose real carriers often hop as small polarons."}}, "run_times": {"this_property": ["r²SCAN+U single point with band energies, 5 runs (24 atoms, 128 k-points, spin-polarised): from 36 s (bands at 82 k-points) to 2.3 min (bands at 293 k-points) on 16 vCPUs, summing to 8.1 min.", "BoltzTraP2, band interpolation and Boltzmann transport (24 atoms, 14 bands, 606 irreducible k-points): 7 s on 4 vCPUs (AMD EPYC).", "Together these used 2.2 vCPU-hours."]}}